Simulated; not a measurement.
{"formula": "C12H11FO4S", "space_group": "P-1", "property": "band gap", "method": {"name": "HSE06, without phonons or spin–orbit coupling, but for the values that name the coupling", "program": "dft", "known_error": "In our tests on crystals of molecules or rare-gas atoms, HSE06's gap was 2 to 4.6 eV narrower than our G₀W₀'s and 3.8 narrower than one measured band gap, though 0.3 above one edge of absorption."}, "notes": ["Coordinates of k are in the reciprocal axes of the conventional cell."], "values": {"band_gap_eV": 4.5, "gap_type": "indirect", "valence_top_at": "zone-boundary point k = (0.5, 0, 0)", "conduction_bottom_at": "zone-boundary point k = (0, 0.5, 0.5)", "least_direct_gap_eV": 4.56, "least_direct_gap_at": "zone-boundary point k = (0, 0.5, 0.5)", "band_gap_with_spin_orbit_eV": 4.5}, "structure": {"cell": {"a": 7.888, "b": 8.302, "c": 10.321, "alpha": 75.28, "beta": 80.39, "gamma": 65.34}, "sites": [["C", "2i", 0.0032, 0.1292, 0.2156], ["C", "2i", 0.0156, 0.7052, 0.0188], ["C", "2i", 0.0187, 0.7207, 0.4446], ["C", "2i", 0.0602, 0.2342, 0.1057], ["C", "2i", 0.1377, 0.9205, 0.8041], ["C", "2i", 0.1581, 0.7525, 0.0378], ["C", "2i", 0.2139, 0.8605, 0.9292], ["C", "2i", 0.2361, 0.0272, 0.7231], ["C", "2i", 0.3598, 0.0257, 0.8016], ["C", "2i", 0.4105, 0.3151, 0.7261], ["C", "2i", 0.4835, 0.573, 0.656], ["C", "2i", 0.4955, 0.1118, 0.774], ["H", "2i", 0.0371, 0.6287, 0.3796], ["H", "2i", 0.0388, 0.3758, 0.9002], ["H", "2i", 0.05, 0.6462, 0.5471], ["H", "2i", 0.0658, 0.089, 0.3106], ["H", "2i", 0.105, 0.7988, 0.4081], ["H", "2i", 0.2202, 0.7092, 0.1332], ["H", "2i", 0.4026, 0.6404, 0.7372], ["H", "2i", 0.3897, 0.4013, 0.3733], ["H", "2i", 0.3995, 0.9409, 0.3059], ["H", "2i", 0.3975, 0.6203, 0.571], ["H", "2i", 0.4296, 0.9207, 0.1369], ["O", "2i", 0.2404, 0.9847, 0.4801], ["O", "2i", 0.2475, 0.4087, 0.7083], ["O", "2i", 0.3487, 0.9256, 0.9274], ["O", "2i", 0.4549, 0.6208, 0.2978], ["S", "2i", 0.2242, 0.1279, 0.5518], ["F", "2i", 0.2008, 0.2808, 0.1195]], "relaxed_in": "r²SCAN+rVV10", "starting_structure": "a measured one from the Crystallography Open Database"}, "ground_state": {"method": "r²SCAN+rVV10", "program": "dft", "energy_above_hull_meV_per_atom": 271, "band_gap_eV": 3.59, "magnetic_order": "none"}, "notes_on_the_results": {"notes": ["Spin–orbit coupling doesn't change the gap in r²SCAN on this structure, and so is taken not to change HSE06's."]}, "run_times": {"this_property": ["HSE06 single point with band energies (58 atoms, 12 k-points, bands at 8 k-points): 58 s on 16 vCPUs (Intel Xeon).", "r²SCAN single point, 2 runs (58 atoms): 10 s (18 k-points) and 27 s (80 k-points) on 16 vCPUs (Intel Xeon).", "r²SCAN single point with band energies, 3 runs (58 atoms, 18 k-points): from 12 s (bands at 61 k-points) to 14 s (bands at 88 k-points) on 16 vCPUs (AMD EPYC), summing to 39 s.", "r²SCAN+SOC single point with band energies (58 atoms, 18 k-points, with a search for the band edges over many further k-points): 15 s on 16 vCPUs (AMD EPYC).", "Together these used 40 vCPU-minutes.", "Of these, the runs added for a study of the band edges with spin–orbit coupling (methods run: r²SCAN, r²SCAN+SOC) used 24 vCPU-minutes.", "A calculation may also rest on runs that weren't added for it."]}}